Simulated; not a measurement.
{"material": "amorphous Be₂La₂O₅ on Si₃Ge", "family": "amorphous insulators on silicon, germanium and other cubic channels", "design": {"channel": "Si3Ge", "host": "La", "guest": "Be", "share": 0.5, "nitrogen": 0}, "what": "one periodic stack of amorphous Be₂La₂O₅ and Si₃Ge(001), with two interfaces", "formula": "Be28La28Ge24O86Si64", "method": "A stack is periodic, with two abrupt interfaces on Si₃Ge(001), and has no native oxide, interlayer, hydrogen or fixed charge. The insulator has just enough extra anions to take the electrons of the faces' cut bonds. The channel is an unstrained, ordered cell of eight atoms, and not a random alloy. The insulator was melted and quenched between the faces by the learned potential PET-MAD, with every mass set to 25 u, under restraints that keep the channel whole, its back bonds free of anions, the anions apart and the film unpolarised. Then r²SCAN relaxed it for up to about eight steps at one k-point, with the channel's inner planes held, and lined up the two sides by the potentials at their atoms. The insulator's edges are medians over 6 cells of the glass alone, which PET-MAD quenched and r²SCAN relaxed. They are from PBE0 with 1/ε∞ of exact exchange, in one snapshot of PET-MAD's zero-point and 300 K vibrations. The channel's edges are HSE06's at r²SCAN's lattice, with the valence edge raised as spin–orbit coupling raises r²SCAN's. The code is our DFT code, but for the channel's lattice and spin–orbit shift and the glass's ε∞, which are VASP's.", "check_against_measurements": {"summary": "This method failed its check, against internal photoemission from one group on 12 channels and photoemission from seven groups on silicon. Between channels, a change in the insulator's conduction edge over the channel's valence edge was 0.68 eV off (root mean square), where 0.5 was allowed and predicting no change gives 0.70. A change of insulator was 0.69 eV off for electrons, against 0.64, and 0.87 for holes, against 0.92. Without silica, both were about twice as far off as predicting no change. Against internal photoemission, the conduction edges of insulators other than silica lay 0.5 eV too low on silicon, on average, and 0.5 eV too high on germanium. Barriers for holes were 0.7 eV too high on average, and Al₂O₃'s and HfO₂'s on silicon 0.9 to 2.3 eV too high. Nine of the alloy channels weren't compared, SiGe among them. The channel's gap, which the barrier for electrons subtracts, is unchecked, as are the density, the permittivity and the bonds.", "properties": {}}, "caveats": ["The potential feels no long-range field, and it sets where the ions near the interface end up, and so the interface's dipole. Melting eight pairs again in r²SCAN moved their mean barriers by up to 0.7 eV, and the standard errors leave that out.", "A stack has a gap if r²SCAN gives it over 0.3 eV at its one k-point. The others are averaged in, and the mean is unsound if they are the majority.", "By our own rule, a cell is partly crystallised if its cations' strongest Bragg peak is over half a perfect crystal's. Glassy ones have 0.15 to 0.4 of it, and some lie between.", "The hybrid's gaps of these glasses can miss those of real films by about 2 eV either way. Silica's is 9.9 eV against a measured 8.9 (Afanas'ev and Stesmans, 2000)."], "against_photoemission": "This very pair wasn't compared. In the check's AlLaO₃ on Si, the insulator's conduction edge over the channel's valence edge is within 0.1 eV of one group's measured value, and the barrier for holes is 0.36 eV above what follows from that group's gap of the insulator. In the check's LaLuO₃ on Si, the insulator's conduction edge over the channel's valence edge is 0.12 eV below one group's measured value, and the barrier for holes is 0.21 eV above what follows from that group's gap of the insulator. In the check's LaScO₃ on Si, the insulator's conduction edge over the channel's valence edge is 0.18 eV below one group's measured value, and the barrier for holes is within 0.1 eV of what follows from that group's gap of the insulator. This design may miss by another amount.", "this_stack": {"electron_barrier_ev": 2.75, "hole_barrier_ev": 2.234, "r2scan_gap_at_one_k_point_ev": 0.372}, "mean_of_all_stacks": {"electron_barrier_ev": 2.441, "hole_barrier_ev": 2.543, "percent_with_a_gap": 100.0}, "partly_crystallised": false, "strongest_bragg_peak_of_the_cations": 0.183, "mean_atom_of_the_channel_faces": {"bonds_to_insulator_anions": 1.938, "bonds_to_insulator_cations": 0.0, "bonds_along_the_face": 0.125, "share_with_under_four_bonds": 0.0}, "largest_force_left_ev_angstrom": 0.165, "quench_ps": 13.8, "structure_from_learned_potential": {"lattice_angstrom": [[10.99, 0.0, 0.0], [0.0, 10.99, 0.0], [0.0, 0.0, 32.104]], "sites_fractional": [["Si", 0.0318, 0.0403, 0.4265], ["Si", 0.2485, 0.2355, 0.4253], ["Si", 0.945, 0.4559, 0.426], ["Si", 0.2924, 0.7843, 0.4356], ["Si", 0.4943, 0.999, 0.4236], ["Si", 0.802, 0.2833, 0.4242], ["Si", 0.5059, 0.5274, 0.433], ["Si", 0.7326, 0.7182, 0.4343], ["Ge", 0.122, 0.3775, 0.3882], ["Si", 0.3789, 0.1271, 0.3807], ["Ge", 0.1275, 0.871, 0.3917], ["Si", 0.379, 0.6371, 0.3868], ["Ge", 0.6215, 0.3737, 0.392], ["Si", 0.8891, 0.1352, 0.3812], ["Ge", 0.6355, 0.8712, 0.3884], ["Si", 0.8676, 0.6188, 0.3865], ["Si", 0.0084, 0.2576, 0.3397], ["Ge", 0.2475, 0.9968, 0.3423], ["Si", 0.9989, 0.7477, 0.3458], ["Ge", 0.2515, 0.5062, 0.3447], ["Si", 0.5043, 0.2537, 0.3426], ["Ge", 0.7553, 0.0021, 0.3434], ["Si", 0.505, 0.7534, 0.3428], ["Ge", 0.7436, 0.4969, 0.3426], ["Si", 0.1236, 0.1264, 0.2995], ["Si", 0.3764, 0.3736, 0.2995], ["Si", 0.1236, 0.6264, 0.2995], ["Si", 0.3764, 0.8736, 0.2995], ["Si", 0.6236, 0.1264, 0.2995], ["Si", 0.8764, 0.3736, 0.2995], ["Si", 0.6236, 0.6264, 0.2995], ["Si", 0.8764, 0.8736, 0.2995], ["Si", 0.9986, 0.0014, 0.2577], ["Si", 0.2514, 0.2486, 0.2577], ["Si", 0.9986, 0.5014, 0.2577], ["Si", 0.2514, 0.7486, 0.2577], ["Si", 0.4986, 0.0014, 0.2577], ["Si", 0.7514, 0.2486, 0.2577], ["Si", 0.4986, 0.5014, 0.2577], ["Si", 0.7514, 0.7486, 0.2577], ["Ge", 0.1236, 0.3736, 0.2149], ["Si", 0.3764, 0.1264, 0.2149], ["Ge", 0.1236, 0.8736, 0.2149], ["Si", 0.3764, 0.6264, 0.2149], ["Ge", 0.6236, 0.3736, 0.2149], ["Si", 0.8764, 0.1264, 0.2149], ["Ge", 0.6236, 0.8736, 0.2149], ["Si", 0.8764, 0.6264, 0.2149], ["Si", 0.9986, 0.2486, 0.1712], ["Ge", 0.2514, 0.0014, 0.1712], ["Si", 0.9986, 0.7486, 0.1712], ["Ge", 0.2514, 0.5014, 0.1712], ["Si", 0.4986, 0.2486, 0.1712], ["Ge", 0.7514, 0.0014, 0.1712], ["Si", 0.4986, 0.7486, 0.1712], ["Ge", 0.7514, 0.5014, 0.1712], ["Si", 0.1236, 0.1264, 0.1284], ["Si", 0.3764, 0.3736, 0.1284], ["Si", 0.1236, 0.6264, 0.1284], ["Si", 0.3764, 0.8736, 0.1284], ["Si", 0.6236, 0.1264, 0.1284], ["Si", 0.8764, 0.3736, 0.1284], ["Si", 0.6236, 0.6264, 0.1284], ["Si", 0.8764, 0.8736, 0.1284], ["Si", 0.9964, 0.0017, 0.0852], ["Si", 0.251, 0.2509, 0.085], ["Si", 0.0036, 0.4968, 0.0855], ["Si", 0.2481, 0.7526, 0.0872], ["Si", 0.499, 0.0004, 0.0857], ["Si", 0.751, 0.2493, 0.0859], ["Si", 0.5023, 0.4974, 0.0863], ["Si", 0.7501, 0.7504, 0.0852], ["Ge", 0.1157, 0.3608, 0.0391], ["Si", 0.3837, 0.1328, 0.0431], ["Ge", 0.1257, 0.8788, 0.0423], ["Si", 0.3754, 0.6262, 0.0481], ["Ge", 0.6195, 0.3658, 0.0415], ["Si", 0.8768, 0.1307, 0.0419], ["Ge", 0.6179, 0.8715, 0.0411], ["Si", 0.8809, 0.6262, 0.0444], ["Si", 0.9885, 0.2384, 0.9906], ["Ge", 0.2381, 0.0311, 0.0003], ["Si", 0.0247, 0.7291, 0.0021], ["Ge", 0.2441, 0.5124, 0.003], ["Si", 0.5131, 0.2312, 0.9942], ["Ge", 0.7286, 0.0287, 0.9989], ["Si", 0.4781, 0.7464, 0.0011], ["Ge", 0.7772, 0.4723, 0.0024], ["O", 0.0465, 0.4572, 0.8973], ["La", 0.3338, 0.8467, 0.6791], ["O", 0.4527, 0.6758, 0.8847], ["La", 0.3237, 0.0607, 0.853], ["Be", 0.2878, 0.41, 0.8348], ["O", 0.885, 0.1243, 0.541], ["O", 0.1594, 0.884, 0.7275], ["Be", 0.0387, 0.4089, 0.5041], ["O", 0.4622, 0.9291, 0.9], ["O", 0.7098, 0.9464, 0.6257], ["O", 0.0288, 0.5028, 0.7354], ["O", 0.884, 0.3169, 0.6375], ["Be", 0.9391, 0.2563, 0.543], ["O", 0.3918, 0.1507, 0.7902], ["O", 0.6918, 0.2127, 0.5946], ["Be", 0.5464, 0.5258, 0.677], ["Be", 0.2269, 0.8236, 0.7645], ["La", 0.0822, 0.9661, 0.5393], ["La", 0.0364, 0.9917, 0.9199], ["O", 0.7024, 0.0786, 0.8017], ["O", 0.3882, 0.6887, 0.5817], ["Be", 0.4528, 0.3093, 0.5589], ["Be", 0.8842, 0.6027, 0.6308], ["O", 0.2744, 0.0144, 0.559], ["O", 0.9708, 0.0295, 0.4722], ["O", 0.8806, 0.8287, 0.7331], ["La", 0.3405, 0.7085, 0.8246], ["O", 0.6108, 0.632, 0.4452], ["La", 0.7232, 0.7921, 0.6761], ["Be", 0.7826, 0.3366, 0.5968], ["La", 0.0052, 0.8648, 0.8144], ["Be", 0.4114, 0.0254, 0.5495], ["O", 0.5833, 0.7643, 0.7268], ["La", 0.1757, 0.6367, 0.5871], ["O", 0.287, 0.379, 0.786], ["O", 0.7962, 0.7463, 0.478], ["O", 0.1313, 0.3308, 0.5973], ["La", 0.1456, 0.6391, 0.9114], ["O", 0.4574, 0.5463, 0.7139], ["O", 0.3981, 0.8924, 0.44], ["O", 0.6726, 0.7818, 0.893], ["Be", 0.4835, 0.7084, 0.616], ["La", 0.8595, 0.4069, 0.7003], ["La", 0.5067, 0.4978, 0.9205], ["Be", 0.4784, 0.6776, 0.7431], ["La", 0.7522, 0.7479, 0.9542], ["Be", 0.7737, 0.0971, 0.757], ["O", 0.7243, 0.2159, 0.8793], ["O", 0.5614, 0.078, 0.4578], ["O", 0.9017, 0.9617, 0.8678], ["O", 0.5585, 0.6586, 0.9718], ["Be", 0.6205, 0.4597, 0.55], ["O", 0.8643, 0.4036, 0.8279], ["Be", 0.9506, 0.1912, 0.7475], ["Be", 0.9224, 0.1566, 0.4916], ["O", 0.6843, 0.0529, 0.7205], ["Be", 0.9914, 0.3914, 0.6037], ["O", 0.3135, 0.2972, 0.4636], ["O", 0.2332, 0.535, 0.8473], ["O", 0.1906, 0.696, 0.6573], ["O", 0.8913, 0.3676, 0.5646], ["O", 0.6322, 0.6006, 0.5471], ["O", 0.5396, 0.8352, 0.83], ["O", 0.1287, 0.629, 0.9891], ["La", 0.0395, 0.7076, 0.7102], ["Be", 0.5893, 0.3896, 0.6271], ["La", 0.0262, 0.5227, 0.8128], ["O", 0.2119, 0.0213, 0.6621], ["O", 0.5097, 0.5949, 0.7864], ["O", 0.7451, 0.5218, 0.9497], ["O", 0.1481, 0.1238, 0.8787], ["O", 0.3309, 0.3146, 0.8662], ["La", 0.2222, 0.0866, 0.7376], ["O", 0.4782, 0.3178, 0.6114], ["Be", 0.3991, 0.2875, 0.7845], ["O", 0.0363, 0.7644, 0.5537], ["O", 0.6194, 0.4024, 0.6746], ["La", 0.8485, 0.371, 0.9042], ["La", 0.195, 0.298, 0.9195], ["O", 0.1526, 0.1247, 0.4357], ["Be", 0.4934, 0.4849, 0.7572], ["O", 0.9782, 0.2181, 0.9388], ["O", 0.9767, 0.7707, 0.956], ["O", 0.0654, 0.2516, 0.7302], ["La", 0.5479, 0.9456, 0.7669], ["La", 0.6474, 0.1416, 0.5192], ["Be", 0.5706, 0.9593, 0.6266], ["O", 0.9292, 0.0534, 0.756], ["O", 0.8568, 0.6138, 0.6778], ["O", 0.801, 0.2194, 0.4702], ["O", 0.4342, 0.5008, 0.4756], ["O", 0.9602, 0.4934, 0.475], ["O", 0.4145, 0.0149, 0.7166], ["Be", 0.6709, 0.5919, 0.5979], ["La", 0.7047, 0.0126, 0.8765], ["O", 0.7881, 0.9677, 0.9516], ["La", 0.4766, 0.7409, 0.5193], ["O", 0.6139, 0.1312, 0.9777], ["O", 0.5086, 0.0851, 0.6344], ["O", 0.7926, 0.668, 0.6027], ["O", 0.4626, 0.158, 0.5599], ["Be", 0.3645, 0.3887, 0.4953], ["O", 0.1368, 0.7115, 0.783], ["O", 0.6422, 0.4762, 0.8665], ["O", 0.5057, 0.8361, 0.6344], ["O", 0.8976, 0.6826, 0.8257], ["O", 0.135, 0.8202, 0.8768], ["O", 0.516, 0.3478, 0.7649], ["O", 0.4465, 0.3006, 0.9571], ["O", 0.5668, 0.6093, 0.637], ["O", 0.8176, 0.2477, 0.7492], ["O", 0.5112, 0.9371, 0.5359], ["O", 0.1177, 0.137, 0.9865], ["Be", 0.5475, 0.1872, 0.6023], ["O", 0.6839, 0.4434, 0.5958], ["O", 0.995, 0.5347, 0.6143], ["O", 0.3586, 0.7619, 0.7507], ["La", 0.6915, 0.2969, 0.8142], ["O", 0.3889, 0.8349, 0.9762], ["O", 0.9655, 0.9737, 0.675], ["O", 0.2756, 0.0119, 0.9458], ["O", 0.8843, 0.3591, 0.9859], ["Be", 0.9283, 0.955, 0.7211], ["La", 0.8503, 0.0934, 0.6234], ["La", 0.2727, 0.169, 0.6148], ["O", 0.2852, 0.4988, 0.9487], ["O", 0.2476, 0.9265, 0.8014], ["Be", 0.0801, 0.9994, 0.6492], ["Be", 0.3843, 0.9226, 0.9393], ["La", 0.2164, 0.4104, 0.7184], ["La", 0.6817, 0.6525, 0.8318], ["La", 0.5273, 0.1957, 0.6982], ["O", 0.1187, 0.4815, 0.5341], ["O", 0.2754, 0.7412, 0.4825], ["O", 0.3145, 0.251, 0.6918], ["O", 0.3269, 0.3639, 0.5427], ["Be", 0.5228, 0.8063, 0.8813], ["O", 0.5653, 0.3488, 0.5297], ["Be", 0.1921, 0.3804, 0.5563], ["O", 0.0533, 0.0437, 0.6042], ["O", 0.0203, 0.2679, 0.5039], ["La", 0.8793, 0.6338, 0.5351]]}, "structure_after_r2scan": {"lattice_angstrom": [[10.99, 0.0, 0.0], [0.0, 10.99, 0.0], [0.0, 0.0, 32.104]], "sites_fractional": [["Si", 0.0319, 0.0401, 0.4268], ["Si", 0.2535, 0.23, 0.428], ["Si", 0.9362, 0.4456, 0.425], ["Si", 0.2791, 0.7847, 0.4346], ["Si", 0.4852, 0.9924, 0.4228], ["Si", 0.7947, 0.2747, 0.4235], ["Si", 0.5012, 0.5272, 0.4338], ["Si", 0.7353, 0.7084, 0.4379], ["Ge", 0.1232, 0.376, 0.3892], ["Si", 0.3754, 0.1246, 0.3789], ["Ge", 0.1218, 0.8716, 0.3904], ["Si", 0.3745, 0.6364, 0.3879], ["Ge", 0.6159, 0.3708, 0.3933], ["Si", 0.8879, 0.1322, 0.3808], ["Ge", 0.6366, 0.8655, 0.389], ["Si", 0.868, 0.6166, 0.3859], ["Si", 0.0085, 0.2559, 0.3406], ["Ge", 0.2446, 0.9947, 0.342], ["Si", 0.9968, 0.7465, 0.3452], ["Ge", 0.2512, 0.5048, 0.345], ["Si", 0.5027, 0.2528, 0.3427], ["Ge", 0.754, 0.9994, 0.3436], ["Si", 0.5028, 0.7508, 0.3438], ["Ge", 0.7404, 0.4946, 0.3435], ["Si", 0.1236, 0.1264, 0.2995], ["Si", 0.3764, 0.3736, 0.2995], ["Si", 0.1236, 0.6264, 0.2995], ["Si", 0.3764, 0.8736, 0.2995], ["Si", 0.6236, 0.1264, 0.2995], ["Si", 0.8764, 0.3736, 0.2995], ["Si", 0.6236, 0.6264, 0.2995], ["Si", 0.8764, 0.8736, 0.2995], ["Si", 0.9986, 0.0014, 0.2577], ["Si", 0.2514, 0.2486, 0.2577], ["Si", 0.9986, 0.5014, 0.2577], ["Si", 0.2514, 0.7486, 0.2577], ["Si", 0.4986, 0.0014, 0.2577], ["Si", 0.7514, 0.2486, 0.2577], ["Si", 0.4986, 0.5014, 0.2577], ["Si", 0.7514, 0.7486, 0.2577], ["Ge", 0.1236, 0.3736, 0.2149], ["Si", 0.3764, 0.1264, 0.2149], ["Ge", 0.1236, 0.8736, 0.2149], ["Si", 0.3764, 0.6264, 0.2149], ["Ge", 0.6236, 0.3736, 0.2149], ["Si", 0.8764, 0.1264, 0.2149], ["Ge", 0.6236, 0.8736, 0.2149], ["Si", 0.8764, 0.6264, 0.2149], ["Si", 0.9986, 0.2486, 0.1712], ["Ge", 0.2514, 0.0014, 0.1712], ["Si", 0.9986, 0.7486, 0.1712], ["Ge", 0.2514, 0.5014, 0.1712], ["Si", 0.4986, 0.2486, 0.1712], ["Ge", 0.7514, 0.0014, 0.1712], ["Si", 0.4986, 0.7486, 0.1712], ["Ge", 0.7514, 0.5014, 0.1712], ["Si", 0.1236, 0.1264, 0.1284], ["Si", 0.3764, 0.3736, 0.1284], ["Si", 0.1236, 0.6264, 0.1284], ["Si", 0.3764, 0.8736, 0.1284], ["Si", 0.6236, 0.1264, 0.1284], ["Si", 0.8764, 0.3736, 0.1284], ["Si", 0.6236, 0.6264, 0.1284], ["Si", 0.8764, 0.8736, 0.1284], ["Si", 0.9966, 0.0012, 0.0856], ["Si", 0.25, 0.2511, 0.0851], ["Si", 0.0022, 0.4978, 0.0863], ["Si", 0.247, 0.7531, 0.087], ["Si", 0.496, 0.0033, 0.0861], ["Si", 0.7516, 0.249, 0.0868], ["Si", 0.5, 0.5002, 0.0868], ["Si", 0.75, 0.7512, 0.0863], ["Ge", 0.111, 0.3605, 0.0403], ["Si", 0.3806, 0.1339, 0.042], ["Ge", 0.1248, 0.8804, 0.0418], ["Si", 0.3727, 0.6265, 0.0473], ["Ge", 0.6217, 0.3698, 0.0441], ["Si", 0.8758, 0.1291, 0.0429], ["Ge", 0.6182, 0.8733, 0.0441], ["Si", 0.8795, 0.6278, 0.0454], ["Si", 0.9822, 0.2383, 0.9917], ["Ge", 0.2319, 0.0344, 0.9988], ["Si", 0.0231, 0.7283, 0.003], ["Ge", 0.2372, 0.5084, 0.0043], ["Si", 0.5197, 0.236, 0.9971], ["Ge", 0.727, 0.0243, 0.0014], ["Si", 0.4805, 0.7548, 0.004], ["Ge", 0.7765, 0.4747, 0.0044], ["O", 0.022, 0.4571, 0.8968], ["La", 0.3114, 0.8168, 0.6783], ["O", 0.3908, 0.6811, 0.8928], ["La", 0.2943, 0.0454, 0.8499], ["Be", 0.2734, 0.3857, 0.8315], ["O", 0.861, 0.1119, 0.5383], ["O", 0.1386, 0.854, 0.7241], ["Be", 0.0233, 0.3902, 0.5018], ["O", 0.4521, 0.9297, 0.8981], ["O", 0.6945, 0.9241, 0.6286], ["O", 0.0188, 0.4763, 0.7383], ["O", 0.8597, 0.2875, 0.6339], ["Be", 0.9179, 0.2425, 0.5407], ["O", 0.356, 0.1305, 0.7848], ["O", 0.6685, 0.1884, 0.5915], ["Be", 0.5255, 0.4946, 0.6766], ["Be", 0.2051, 0.803, 0.7635], ["La", 0.0871, 0.9134, 0.5347], ["La", 0.0125, 0.9853, 0.921], ["O", 0.6689, 0.0578, 0.8057], ["O", 0.3626, 0.6733, 0.5852], ["Be", 0.4249, 0.2856, 0.5596], ["Be", 0.8599, 0.5647, 0.6339], ["O", 0.2696, 0.9804, 0.5553], ["O", 0.9702, 0.0159, 0.4718], ["O", 0.8579, 0.8136, 0.7185], ["La", 0.3237, 0.6764, 0.8221], ["O", 0.611, 0.6263, 0.4456], ["La", 0.6973, 0.7541, 0.6744], ["Be", 0.7581, 0.3121, 0.5949], ["La", 0.9898, 0.8554, 0.8167], ["Be", 0.4044, 0.0034, 0.5463], ["O", 0.5698, 0.7382, 0.7308], ["La", 0.1658, 0.586, 0.5939], ["O", 0.2769, 0.3721, 0.7827], ["O", 0.8013, 0.7285, 0.4812], ["O", 0.1017, 0.2998, 0.5944], ["La", 0.149, 0.6372, 0.9112], ["O", 0.4383, 0.5203, 0.7139], ["O", 0.3883, 0.8888, 0.4384], ["O", 0.6375, 0.7542, 0.8927], ["Be", 0.4657, 0.6848, 0.6173], ["La", 0.8604, 0.3636, 0.702], ["La", 0.4947, 0.51, 0.9251], ["Be", 0.4624, 0.6521, 0.7435], ["La", 0.7488, 0.7422, 0.9492], ["Be", 0.7389, 0.0763, 0.7608], ["O", 0.7111, 0.2061, 0.8795], ["O", 0.5492, 0.0757, 0.4559], ["O", 0.8733, 0.9341, 0.8715], ["O", 0.5606, 0.6635, 0.9758], ["Be", 0.5862, 0.4443, 0.5495], ["O", 0.8293, 0.4103, 0.8295], ["Be", 0.9207, 0.159, 0.7503], ["Be", 0.9113, 0.1378, 0.491], ["O", 0.6482, 0.0391, 0.7247], ["Be", 0.9641, 0.3611, 0.6032], ["O", 0.3289, 0.2858, 0.4648], ["O", 0.2182, 0.5033, 0.85], ["O", 0.1813, 0.6265, 0.6661], ["O", 0.8642, 0.3524, 0.562], ["O", 0.5976, 0.584, 0.5498], ["O", 0.5039, 0.8034, 0.83], ["O", 0.1284, 0.63, 0.9898], ["La", 0.0147, 0.6781, 0.7128], ["Be", 0.5653, 0.3597, 0.6259], ["La", 0.007, 0.5087, 0.8139], ["O", 0.1973, 0.993, 0.6573], ["O", 0.4906, 0.5661, 0.7864], ["O", 0.7369, 0.5187, 0.952], ["O", 0.1169, 0.1107, 0.8763], ["O", 0.3083, 0.2784, 0.86], ["La", 0.1891, 0.0682, 0.7318], ["O", 0.4537, 0.2897, 0.6102], ["Be", 0.3757, 0.2661, 0.7809], ["O", 0.0349, 0.7227, 0.5592], ["O", 0.5923, 0.3703, 0.673], ["La", 0.826, 0.3662, 0.9057], ["La", 0.1671, 0.2974, 0.912], ["O", 0.1522, 0.1238, 0.4372], ["Be", 0.4711, 0.4565, 0.7571], ["O", 0.9605, 0.2142, 0.9405], ["O", 0.9724, 0.7702, 0.9576], ["O", 0.0263, 0.2237, 0.7293], ["La", 0.5125, 0.9221, 0.7667], ["La", 0.6359, 0.1232, 0.5179], ["Be", 0.5551, 0.9353, 0.6278], ["O", 0.8985, 0.0215, 0.7583], ["O", 0.835, 0.5713, 0.6809], ["O", 0.7904, 0.2055, 0.4684], ["O", 0.426, 0.5037, 0.4759], ["O", 0.9468, 0.4785, 0.4742], ["O", 0.3859, 0.9868, 0.7139], ["Be", 0.6473, 0.5646, 0.5982], ["La", 0.6777, 0.0029, 0.8771], ["O", 0.7774, 0.9614, 0.9535], ["La", 0.4516, 0.7249, 0.5218], ["O", 0.6174, 0.1326, 0.9817], ["O", 0.4872, 0.0584, 0.6317], ["O", 0.7719, 0.6326, 0.605], ["O", 0.4448, 0.1372, 0.5568], ["Be", 0.3879, 0.3736, 0.4994], ["O", 0.1197, 0.6914, 0.7847], ["O", 0.6131, 0.4726, 0.8694], ["O", 0.4927, 0.8105, 0.6359], ["O", 0.8766, 0.6757, 0.8198], ["O", 0.1115, 0.8139, 0.8778], ["O", 0.4983, 0.3202, 0.7639], ["O", 0.4667, 0.314, 0.9597], ["O", 0.5441, 0.5815, 0.6376], ["O", 0.792, 0.2216, 0.7548], ["O", 0.5092, 0.9201, 0.5329], ["O", 0.1148, 0.1442, 0.9855], ["Be", 0.5262, 0.1597, 0.6002], ["O", 0.6547, 0.4164, 0.5935], ["O", 0.9721, 0.5021, 0.6159], ["O", 0.3407, 0.7384, 0.7499], ["La", 0.6669, 0.284, 0.8153], ["O", 0.3998, 0.8495, 0.9785], ["O", 0.9564, 0.9946, 0.6752], ["O", 0.2616, 0.0031, 0.9448], ["O", 0.8848, 0.3634, 0.988], ["Be", 0.9043, 0.9442, 0.7166], ["La", 0.837, 0.0645, 0.6166], ["La", 0.2523, 0.1404, 0.61], ["O", 0.2702, 0.4794, 0.9506], ["O", 0.2217, 0.9086, 0.7986], ["Be", 0.0636, 0.9816, 0.6453], ["Be", 0.3787, 0.9238, 0.9386], ["La", 0.2126, 0.4125, 0.7135], ["La", 0.668, 0.6354, 0.8291], ["La", 0.501, 0.17, 0.6966], ["O", 0.0932, 0.4605, 0.5348], ["O", 0.2474, 0.7544, 0.4822], ["O", 0.2843, 0.2357, 0.6897], ["O", 0.3018, 0.3449, 0.5446], ["Be", 0.4903, 0.7929, 0.8812], ["O", 0.5205, 0.3423, 0.526], ["Be", 0.1651, 0.3524, 0.5542], ["O", 0.0403, 0.0014, 0.5981], ["O", 0.0053, 0.2515, 0.5031], ["La", 0.8785, 0.5967, 0.5396]]}, "definitions": "The barrier for holes is the channel's valence edge less the insulator's, and that for electrons is the insulator's conduction edge less the channel's. By our own rule, the glass's valence edge passes over one filled level for every 20 anions, which in oxides usually puts it 0.2 to 0.7 eV under the highest, and with nitrogen can put it further. Its conduction edge passes over up to as many empty levels that are spread over fewer than ten atoms.", "run_times": ["r²SCAN and HSE06 on the channel's crystal in our DFT code (8 atoms): 120 s on 16 vCPUs (Intel Xeon).", "melt, quench and vibrations of the glass with PET-MAD, 6 runs (108 atoms): 2,300 to 4,019 s each on 4 vCPUs (AMD EPYC).", "r²SCAN relaxation of the glass in our DFT code, 6 runs (108 atoms): 173 to 615 s each on 16 vCPUs (AMD EPYC, Intel Xeon).", "levels of the glass in our DFT code, once with HSE06 and twice with dielectric-dependent PBE0, 6 runs (108 atoms): 226 to 389 s each on 16 vCPUs (AMD EPYC, Intel Xeon).", "melt and quench of the insulator on the channel with PET-MAD, 10 runs (230 atoms): 471 to 2,095 s each on 16 vCPUs (AMD EPYC, Intel Xeon).", "r²SCAN relaxation of the stack in our DFT code, 10 runs (230 atoms): 203 to 580 s each on 16 vCPUs (Intel Xeon)."]}